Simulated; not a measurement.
{"material": "amorphous SiO₂/largely crystalline HfO₂ with an oxide layer of La, at 10.9×10¹⁴ cations/cm²", "family": "thinner and thicker dipole layers between amorphous silica and largely crystalline hafnia", "design": {"dopant": "La", "codopant": null, "share": 50, "cations": 12}, "added_cations_1e14_per_cm2": {"La": 10.88}, "method": "Learned potentials made this structure. NEP89 quenched the two films, and PET-MAD relaxed them, and then, with every mass set to 25 u, melted the middle of the stack at 5000 K, held it at 3200 K for 4.5 ps, cooled it to 1400 K in 9 ps and then to 100 K, and relaxed it. r²SCAN at 500 eV (PAW, Γ point, dipole correction) then relaxed it for up to 12 steps, towards 0.12 eV/Å. Atoms tagged 0 stayed where the potentials put them, and those tagged 2 moved as one body. The undoped stacks' and crystalline oxides' values were calculated beforehand in the DFT code, with the same PAW files. A threshold shift is the vacuum step of a blank, which is the same stack with a layer of HfO₂, less this stack's. The blank's layer has as many cations as this one. What HSE06 adds to the blank is taken from a blank with eight. No cell was tested for whether bonds still join the silica to the hafnia.", "check_against_measurements": "At this dose the method failed its check. With La, Al and Y, mean shifts from the blank were 0.37 V off, where predicting no shift gives 0.29, though the three came out in the measured order. From the stack with no layer, which wasn't the check's zero, they were 0.20 V off. The measured values were interpolated or scaled from other doses, and the other elements and quantities are unchecked at this one. Measured with La alone, in other stacks: −55 mV for each 10¹⁴/cm² (Suarez-Segovia et al., IEEE Electron Device Letters), and −0.35 V from a cap of unknown dose (Sato et al., VLSI Symposium 2008).", "limits": "There is no silicon channel, gate metal or fixed charge, and the layer was put at the interface by hand. The potentials have no explicit long-range electrostatics. PET-MAD's energies favour large dipoles more than r²SCAN's do, so it probably exaggerates differences between layers. The slab's free faces can set its gap. The melt's height is fixed by an assumed volume for each oxide, which the added thickness mostly repeats.", "note": "This is one small glass. Its step scatters from glass to glass by 0.6 to 1.2 V, depending on the layer, so only the mean of many is a prediction. A state's shares are as the DFT code divides it among the atoms, and another division would give other shares.", "zero_of_the_shifts": "The blank only adds HfO₂ to HfO₂, which should shift nothing, yet its vacuum step lies 0.41 ± 0.05 V from that of the stack with no layer, for an unknown cause. So the zero of these shifts is unsure by about that much, and those from the blank were mostly more negative than the measured ones.", "threshold_shift_of_all_cells_V": {"mean": -0.911, "standard_error": 0.063, "cells": 128, "mean_from_the_stack_with_no_layer": -0.501}, "r2SCAN": {"vacuum_step_hafnia_less_silica_eV": -1.342, "slab_gap_eV": 4.191, "highest_filled_state_shares": {"O": 0.93, "Si": 0.02, "Hf": 0.0, "La": 0.05}, "lowest_empty_state_shares": {"O": 0.4, "Si": 0.0, "Hf": 0.6, "La": 0.01}, "threshold_shift_V": 0.285, "largest_force_left_eV_per_angstrom": 0.1, "dopants": {"La": {"effective_coordination_number": 5.41, "oxygen_bond_angstrom": 2.442, "share_of_its_oxygens_on_Si": 0.54, "share_of_its_oxygens_on_Hf": 0.41}}, "Si_O_Si_bridges": 38, "oxygens_on_one_Si": 20, "O_O_bonds": 0}, "structure_from_the_learned_potentials": {"cell_angstrom": [10.5, 10.5, 31.0], "elements": "O Si O O Si O O O Si O O O Si Si O O Si O O Si Si Si O O O O O O O Si Si O O Si O Si Si O Si O O O O O O O Si O O Si O Si O Si O Si O O O Si O O O Si O O Si Si O O O O O O Hf O O Hf O Hf O Hf O O Hf O O O O O O Hf O O Hf Hf O O Hf O Hf O O O O O O Hf Hf Hf O Hf O Hf Hf O Hf O O O O Hf O O O Hf Hf O O Hf O O O Hf O O Hf O O O Hf O O O La O La La O La O O O La La O La La O La La O O O O O O O O O O La La O", "tags": "111010011110011110000000011011011100110100001000111110100110100100001011222122221211212122112121111122112111112221121122112212211222121112221221111111111111111111111111111111", "positions_angstrom": [[10.333, 6.234, 18.035], [0.216, 7.98, 11.278], [5.97, 6.17, 9.214], [5.727, 4.44, 7.425], [4.299, 0.666, 16.514], [9.86, 3.636, 6.026], [4.069, 10.345, 7.764], [7.583, 7.794, 10.557], [2.661, 1.66, 14.198], [6.853, 3.879, 9.787], [8.119, 8.62, 13.172], [3.89, 1.062, 5.422], [5.192, 7.603, 6.21], [6.185, 0.978, 11.037], [0.941, 4.922, 10.244], [3.216, 5.708, 9.256], [1.654, 6.139, 9.369], [2.062, 2.992, 5.774], [9.553, 6.292, 6.184], [6.739, 4.906, 8.583], [4.602, 10.347, 6.219], [10.162, 10.208, 6.652], [0.714, 2.523, 7.962], [4.682, 3.587, 5.338], [3.867, 2.398, 7.68], [1.547, 8.538, 15.998], [2.184, 0.78, 12.884], [0.279, 1.008, 5.854], [8.854, 2.262, 9.229], [8.499, 8.62, 9.495], [3.622, 2.554, 6.061], [1.399, 7.508, 10.226], [7.139, 10.162, 11.165], [7.188, 8.695, 11.859], [6.201, 0.14, 6.386], [4.479, 6.776, 9.053], [0.008, 5.103, 16.872], [0.52, 1.614, 10.423], [4.22, 1.172, 8.706], [3.15, 1.02, 9.895], [7.399, 4.626, 5.45], [4.439, 8.884, 5.512], [8.222, 4.952, 7.897], [5.248, 6.187, 5.415], [5.676, 1.253, 9.481], [1.017, 6.368, 7.891], [5.783, 4.693, 5.833], [9.318, 7.638, 8.519], [10.017, 6.554, 11.759], [10.375, 4.97, 11.535], [2.954, 0.234, 17.363], [5.146, 7.351, 13.564], [0.983, 8.658, 12.508], [8.778, 4.847, 6.35], [5.666, 8.346, 12.332], [7.301, 9.563, 6.889], [8.658, 9.953, 6.11], [4.783, 2.142, 17.022], [3.876, 0.823, 14.932], [10.303, 7.266, 7.275], [7.296, 2.122, 11.475], [10.142, 0.188, 8.206], [4.367, 7.405, 7.58], [8.083, 3.058, 10.411], [7.586, 9.566, 8.492], [0.325, 8.695, 6.621], [10.347, 1.604, 8.973], [0.586, 2.57, 6.346], [9.053, 4.096, 11.202], [6.732, 8.081, 6.487], [9.727, 9.051, 10.54], [4.212, 7.964, 10.083], [8.674, 9.579, 23.648], [5.175, 6.856, 23.847], [1.676, 8.33, 25.233], [6.677, 8.311, 21.457], [3.417, 1.935, 25.657], [10.422, 0.494, 24.127], [5.168, 4.327, 23.651], [10.422, 5.743, 24.134], [7.341, 2.945, 15.197], [5.177, 8.33, 25.238], [3.469, 5.556, 21.978], [1.903, 10.438, 19.72], [6.923, 0.492, 24.134], [9.168, 0.868, 14.3], [6.921, 1.932, 25.662], [8.532, 5.336, 19.918], [10.425, 9.626, 25.6], [1.673, 6.856, 23.845], [1.727, 5.35, 19.996], [8.678, 4.017, 21.53], [1.671, 1.606, 23.841], [6.636, 5.498, 16.511], [8.669, 3.079, 25.238], [1.825, 9.534, 21.479], [3.404, 0.26, 22.04], [5.321, 0.325, 19.98], [6.867, 1.611, 20.441], [5.154, 5.97, 19.927], [1.669, 3.078, 25.234], [6.928, 9.626, 25.61], [1.589, 2.797, 19.703], [8.413, 2.718, 19.787], [3.424, 7.186, 25.657], [9.65, 3.711, 17.081], [10.363, 2.879, 21.626], [5.199, 4.263, 21.468], [8.329, 9.542, 17.901], [3.2, 6.713, 20.244], [10.421, 1.931, 25.658], [3.423, 5.743, 24.132], [8.674, 6.856, 23.846], [1.791, 9.166, 17.874], [1.669, 3.904, 21.449], [8.672, 1.609, 23.845], [10.401, 6.39, 20.029], [3.631, 8.321, 21.349], [3.427, 9.628, 25.608], [10.426, 7.184, 25.661], [6.89, 2.974, 21.923], [8.524, 9.426, 21.563], [5.18, 9.577, 23.652], [5.173, 1.605, 23.848], [6.924, 5.541, 21.96], [8.676, 8.33, 25.235], [6.922, 5.742, 24.135], [10.365, 5.449, 21.899], [1.282, 7.854, 20.453], [3.422, 0.492, 24.131], [6.912, 4.374, 25.612], [1.679, 9.577, 23.647], [3.973, 5.909, 15.663], [5.169, 3.08, 25.236], [6.931, 0.283, 22.066], [10.409, 10.337, 21.811], [5.113, 9.649, 21.574], [8.663, 4.329, 23.654], [6.926, 7.182, 25.662], [1.669, 4.327, 23.651], [7.09, 6.783, 20.212], [10.414, 4.374, 25.608], [3.418, 4.377, 25.608], [5.649, 3.117, 19.697], [1.952, 6.344, 14.803], [3.555, 7.48, 13.343], [7.328, 3.383, 17.498], [5.14, 7.418, 17.033], [3.213, 3.101, 13.707], [7.944, 6.828, 14.883], [8.358, 8.896, 16.007], [5.937, 5.924, 13.513], [9.907, 5.696, 15.419], [2.286, 2.597, 11.285], [3.428, 9.387, 11.578], [5.4, 10.009, 16.646], [7.101, 0.139, 14.932], [9.75, 3.016, 14.663], [9.019, 7.814, 20.531], [3.584, 1.855, 19.294], [5.16, 4.13, 14.881], [10.329, 9.691, 18.116], [7.044, 7.986, 18.551], [4.964, 0.794, 12.041], [5.794, 8.089, 14.873], [7.862, 0.838, 17.291], [3.153, 7.748, 18.441], [1.535, 4.822, 16.481], [0.589, 4.285, 12.799], [3.548, 3.075, 21.432], [1.276, 1.649, 15.063], [10.367, 1.413, 19.583], [0.38, 9.97, 14.362], [8.265, 0.016, 19.907]]}, "structure_after_r2SCAN": {"cell_angstrom": [10.5, 10.5, 31.0], "elements": "O Si O O Si O O O Si O O O Si Si O O Si O O Si Si Si O O O O O O O Si Si O O Si O Si Si O Si O O O O O O O Si O O Si O Si O Si O Si O O O Si O O O Si O O Si Si O O O O O O Hf O O Hf O Hf O Hf O O Hf O O O O O O Hf O O Hf Hf O O Hf O Hf O O O O O O Hf Hf Hf O Hf O Hf Hf O Hf O O O O Hf O O O Hf Hf O O Hf O O O Hf O O Hf O O O Hf O O O La O La La O La O O O La La O La La O La La O O O O O O O O O O La La O", "tags": "111010011110011110000000011011011100110100001000111110100110100100001011222122221211212122112121111122112111112221121122112212211222121112221221111111111111111111111111111111", "positions_angstrom": [[9.845, 6.463, 17.714], [0.129, 7.955, 11.257], [5.957, 6.153, 9.222], [5.727, 4.44, 7.425], [4.146, 0.705, 16.44], [9.86, 3.636, 6.026], [4.069, 10.345, 7.764], [7.522, 7.784, 10.484], [2.452, 1.53, 14.112], [6.86, 3.88, 9.786], [8.116, 8.532, 13.039], [3.89, 1.062, 5.422], [5.192, 7.603, 6.21], [6.201, 0.977, 11.021], [0.928, 4.92, 10.21], [3.21, 5.714, 9.267], [1.652, 6.157, 9.371], [2.062, 2.992, 5.774], [9.553, 6.292, 6.184], [6.739, 4.906, 8.583], [4.602, 10.347, 6.219], [10.162, 10.208, 6.652], [0.714, 2.523, 7.962], [4.682, 3.587, 5.338], [3.867, 2.398, 7.68], [1.031, 8.699, 15.817], [2.063, 0.728, 12.742], [0.279, 1.008, 5.854], [8.847, 2.258, 9.181], [8.482, 8.616, 9.478], [3.622, 2.554, 6.061], [1.375, 7.518, 10.248], [7.144, 10.159, 11.126], [7.127, 8.675, 11.786], [6.201, 0.14, 6.386], [4.479, 6.776, 9.053], [-0.371, 5.269, 16.653], [0.489, 1.62, 10.427], [4.22, 1.172, 8.706], [3.164, 1.024, 9.904], [7.399, 4.626, 5.45], [4.439, 8.884, 5.512], [8.222, 4.952, 7.897], [5.248, 6.187, 5.415], [5.668, 1.252, 9.483], [1.017, 6.368, 7.891], [5.783, 4.693, 5.833], [9.318, 7.638, 8.519], [9.877, 6.537, 11.591], [10.339, 4.992, 11.472], [2.837, 0.147, 17.25], [4.947, 7.455, 13.43], [0.794, 8.537, 12.587], [8.778, 4.847, 6.35], [5.589, 8.444, 12.26], [7.301, 9.563, 6.889], [8.658, 9.953, 6.11], [4.439, 2.266, 16.834], [3.701, 0.722, 14.844], [10.303, 7.266, 7.275], [7.311, 2.11, 11.441], [10.142, 0.188, 8.206], [4.367, 7.405, 7.58], [8.091, 3.037, 10.377], [7.586, 9.566, 8.492], [0.325, 8.695, 6.621], [10.347, 1.604, 8.973], [0.586, 2.57, 6.346], [9.073, 4.03, 11.205], [6.732, 8.081, 6.487], [9.695, 9.07, 10.521], [4.197, 7.987, 10.044], [8.11, 9.884, 23.311], [4.61, 7.161, 23.51], [1.111, 8.636, 24.896], [6.092, 8.657, 21.026], [2.852, 2.24, 25.319], [9.857, 0.799, 23.789], [4.603, 4.632, 23.313], [9.857, 6.048, 23.796], [6.835, 3.052, 14.911], [4.612, 8.635, 24.9], [2.977, 5.883, 21.658], [1.334, 10.833, 19.35], [6.358, 0.797, 23.797], [8.844, 1.195, 13.944], [6.356, 2.237, 25.325], [8.027, 5.627, 19.58], [9.86, 9.931, 25.263], [1.108, 7.161, 23.508], [1.174, 5.695, 19.73], [8.141, 4.318, 21.208], [1.107, 1.912, 23.504], [6.21, 5.652, 16.353], [8.104, 3.384, 24.9], [1.242, 9.912, 21.093], [2.82, 0.587, 21.697], [4.752, 0.648, 19.674], [6.296, 1.922, 20.155], [4.639, 6.319, 19.562], [1.105, 3.383, 24.897], [6.363, 9.931, 25.273], [1.018, 3.142, 19.336], [7.847, 3.022, 19.52], [2.86, 7.491, 25.319], [9.342, 3.848, 16.947], [9.806, 3.183, 21.297], [4.653, 4.574, 21.136], [7.748, 9.942, 17.481], [2.681, 7.016, 19.934], [9.857, 2.236, 25.321], [2.858, 6.048, 23.794], [8.109, 7.162, 23.509], [1.28, 9.346, 17.703], [1.086, 4.177, 21.098], [8.107, 1.914, 23.507], [9.866, 6.716, 19.705], [3.023, 8.66, 21.002], [2.862, 9.934, 25.271], [9.861, 7.489, 25.324], [6.326, 3.281, 21.635], [7.975, 9.764, 21.213], [4.615, 9.882, 23.314], [4.608, 1.91, 23.511], [6.378, 5.854, 21.62], [8.111, 8.635, 24.897], [6.357, 6.047, 23.798], [9.817, 5.761, 21.573], [0.747, 8.273, 19.88], [2.857, 0.798, 23.794], [6.348, 4.68, 25.274], [1.114, 9.882, 23.31], [3.576, 6.073, 15.426], [4.604, 3.385, 24.899], [6.358, 0.591, 21.746], [9.844, 10.635, 21.492], [4.536, 9.957, 21.244], [8.099, 4.634, 23.316], [6.362, 7.487, 25.325], [1.105, 4.632, 23.314], [6.599, 7.086, 19.885], [9.85, 4.679, 25.27], [2.853, 4.682, 25.271], [5.103, 3.444, 19.396], [1.585, 6.599, 14.557], [3.377, 7.531, 13.092], [6.897, 3.615, 17.276], [4.677, 7.519, 16.877], [3.017, 2.981, 13.616], [7.623, 7.101, 14.96], [8.116, 9.356, 15.619], [5.762, 6.052, 13.4], [9.5, 5.742, 15.165], [2.258, 2.639, 11.258], [3.304, 9.404, 11.493], [5.47, 10.282, 16.586], [6.687, 0.731, 14.467], [9.669, 3.165, 14.525], [8.496, 8.072, 20.366], [3.026, 2.177, 18.938], [4.807, 4.313, 14.658], [9.779, 9.958, 17.816], [6.719, 8.153, 18.143], [5.065, 0.848, 12.138], [5.427, 8.221, 14.783], [7.734, 1.365, 17.067], [2.656, 7.884, 18.094], [1.149, 5.002, 16.246], [0.574, 4.437, 12.787], [2.988, 3.402, 21.085], [1.047, 1.593, 14.947], [9.76, 1.781, 18.96], [-0.248, 9.966, 14.213], [7.678, 0.325, 19.56]]}, "run_times": ["melt and quench of 2 cells with the learned potential PET-MAD, 64 runs (174 atoms): 2,395 to 6,739 s each on 4 vCPUs (AMD EPYC, Intel Xeon).", "r²SCAN relaxation, 128 runs (174 atoms): 139 to 1,175 s each on 16 vCPUs (AMD EPYC, Intel Xeon).", "HSE06 single point, 4 runs (174 atoms): 492 to 1,382 s each on 16 vCPUs (AMD EPYC, Intel Xeon)."]}